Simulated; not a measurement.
{"formula": "LaRu2Zn2B", "space_group": "P4/mmm", "property": "Mössbauer parameters", "of": {"nucleus": "99Ru"}, "method": {"name": "r²SCAN", "program": "dft", "known_error": "In our tests its isomer shifts missed 11 measured ones by 0.06 mm/s on average, of a range of 1.9."}, "notes": ["The parameters are for atoms at rest. Velocities are for the γ ray of 89.4 keV. The coupling is eQVzz, for the excited level's tabulated quadrupole moment Q of +231 mb (Stone, IAEA, INDC(NDS)-0833, 2021).", "The isomer shift is against Ru metal, from the density at the nucleus by a straight line that is fitted to the measured shifts of 11 sites. Four of those are complex ions, which we calculated in salts of our own choice. We haven't compared this nucleus's calculated couplings with measured ones."], "values": {"sites": {"Ru": {"isomer_shift_mm_per_s": -0.3, "quadrupole_coupling_mm_per_s": 0.99, "Vzz_1e21_V_per_m2": 12.8, "asymmetry": 0.52, "Vzz_axis": "along c"}}}, "structure": {"cell": {"a": 4.203, "c": 5.55}, "sites": [["La", "1a", 0, 0, 0], ["Ru", "2e", 0, 0.5, 0.5], ["Zn", "2h", 0.5, 0.5, 0.2355], ["B", "1b", 0, 0, 0.5]], "relaxed_in": "r²SCAN", "starting_structure": "a calculated one, made by putting other elements into a structure from the Materials Project or the Crystallography Open Database and relaxing it with the learned potential PET-OMat"}, "ground_state": {"method": "r²SCAN", "program": "dft", "energy_above_hull_meV_per_atom": 0, "magnetic_order": "none"}, "notes_on_the_results": {"notes": ["By Löwdin's projections, Ru's d orbitals hold 7.56 electrons, and dxy + dx²−y² − (dxz + dyz)/2 − dz² is −0.24, with z along the axis of Vzz. These counts move charge from anions to cations, so they compare only between sites with like neighbours, and to about 0.03 electron. A positive imbalance makes Vzz more positive, but uneven p orbitals, which aren't counted, often outweigh it."]}, "run_times": {"this_property": ["r²SCAN single point with electric field gradients (6 atoms, 3,920 k-points): 15 s on 16 vCPUs (AMD EPYC).", "r²SCAN single point with electric field gradients (6 atoms, 1,936 k-points): 22 s on 4 vCPUs (AMD EPYC).", "r²SCAN single point (6 atoms, 864 k-points): 17 s on 4 vCPUs (AMD EPYC).", "Together these used 6.6 vCPU-minutes."]}}